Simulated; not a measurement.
{"formula": "Ca2MnCrO6", "space_group": "P-1", "property": "orbital make-up of the electronic states", "method": {"name": "r²SCAN+U (U = 1.7 eV on Mn and 1 eV on Cr), with Löwdin's projections of the states", "program": "our DFT code", "known_error": "In our tests on eleven compounds of Cr to Ni, VASP's U, which acts on other orbitals than our DFT code's, gave the d states 1 to 9 points more of the valence edge, in one made the lowest empty state another band's, and moved the d states' centre up by up to 0.4 eV and the anion's p down by up to 0.6 in the five where those were compared, while another choice of orbitals often changes a share by 10 to 60% of itself."}, "notes": ["Our DFT code projects the states on free atoms' orbitals, made orthogonal by Löwdin's method, and our own script averages over energy, so counts and shares are approximate.", "A shell's centre is the mean energy of the middle 80% of its filled states, over all its element's atoms, and its marks are the means around their 10% and 90% points. Its count includes its share of the bonds, so a formally empty shell has one too.", "What a shell has below the lowest energy that is counted, as in the 2s bands of N, O and F, is left out, so its count can be short.", "Energies are from the valence-band top, and states are counted down to −12 eV. A shell may have gaps between its marks, so its centre is a mean and needn't be a level. Weight in a distant band can pull a mark far out, and the centre too.", "The U lowers the filled states of the shell that it acts on and raises the empty ones, so these figures depend on its size.", "The shares of the highest filled and the lowest empty state are means over any states that are degenerate with them. Those within 0.3 eV can differ, since a flatter band nearby can outweigh that state.", "The rest of the states lies in shells that aren't named, such as most elements' outer s, or in no orbital, as between the atoms. Most metals' empty p shells aren't projected on, so their neighbours' counts and shares take in part of that weight.", "The empty d shell of Ca is projected on for the shares, and not for the counts.", "The d shell of Ca is wide enough to take in part of the neighbours' states, so its weight in the filled states can be too high.", "The remaining notes are on the crystal's structure and ground state.", "In our tests on oxides, the gap in r²SCAN with a U missed measured ones by 0.5 eV on average, and was about as often too wide as too narrow.", "r²SCAN+U can choose the wrong magnetic order, or give one to a crystal that really has none.", "With a U, an order of the d orbitals can distort a crystal far more than it really does."], "caution": "The crystal's structure or ground state is in some doubt; see the notes after the results.", "structure": {"cell": {"a": 5.269, "b": 5.326, "c": 7.411, "alpha": 90.12, "beta": 90.13, "gamma": 90.14}, "sites": [["Ca", "2i", 0.0062, 0.5397, 0.2511], ["Ca", "2i", 0.4907, 0.0389, 0.2518], ["Mn", "1a", 0, 0, 0], ["Mn", "1b", 0, 0, 0.5], ["Cr", "1e", 0.5, 0.5, 0], ["Cr", "1h", 0.5, 0.5, 0.5], ["O", "2i", 0.0734, 0.0167, 0.7504], ["O", "2i", 0.2074, 0.2866, 0.0406], ["O", "2i", 0.2115, 0.2887, 0.4654], ["O", "2i", 0.284, 0.7916, 0.464], ["O", "2i", 0.2921, 0.7889, 0.034], ["O", "2i", 0.4362, 0.5109, 0.7495]], "relaxed_in": "r²SCAN+U (U = 1.7 eV on Mn and 1 eV on Cr)", "starting_structure": "a calculated one from the Open Quantum Materials Database"}, "values": {"filled_shells": {"Mn 3d": {"electrons_per_atom": 4.8, "centre_eV": -4.42, "lower_mark_eV": -5.9, "upper_mark_eV": -1.4}, "Cr 3d": {"electrons_per_atom": 4.0, "centre_eV": -3.4, "lower_mark_eV": -5.5, "upper_mark_eV": -0.3}, "O 2p": {"electrons_per_atom": 5.1, "centre_eV": -2.92, "lower_mark_eV": -5.4, "upper_mark_eV": -1.0}}, "shares_within_0.3_eV_of_the_valence_band_top_percent": {"O 2p": 52, "Cr 3d": 40, "Ca 3d": 2, "Mn 3d": 2, "the rest": 3}, "shares_within_0.3_eV_of_the_conduction_band_bottom_percent": {"Cr 3d": 60, "O 2p": 33, "Ca 3d": 2, "Mn 3d": 2, "the rest": 4}, "shares_of_the_highest_filled_state_percent": {"O 2p": 53, "Cr 3d": 40, "Ca 3d": 2, "Mn 3d": 2, "the rest": 3}, "shares_of_the_lowest_empty_state_percent": {"Cr 3d": 64, "O 2p": 29, "Ca 3d": 2, "Mn 3d": 1, "the rest": 4}, "other_spins_edge_below_the_valence_band_top_eV": 0.75, "other_spins_edge_above_the_conduction_band_bottom_eV": 0.63, "top_and_bottom_have_opposite_spins": false}, "ground_state": {"method": "r²SCAN+U", "program": "our DFT code", "energy_above_hull_meV_per_atom": 35, "magnetic_order": "ferrimagnetic"}, "notes_on_the_results": {"notes": ["The remaining notes are on the crystal's structure and ground state.", "The crystal's structure is within 0.1 Å of space group P2_1/m.", "The crystal's relaxation began in space group P2_1/m with 20 atoms in the primitive cell, and didn't keep that symmetry.", "In rougher runs, whose k-points may differ, another magnetic order has nearly the lowest one's energy, and a gap in r²SCAN+U that is about 0.4 eV wider.", "The electrons with a U may settle in several states, and this is the lowest that a search found in this cell."]}, "run_times": {"this_property": ["Our DFT code, r²SCAN+U single point with density of states, 2 runs (20 atoms, 144 k-points, 968-point k-mesh for the density of states, spin-polarised): 2.7 to 4.8 min each on 16 vCPUs (AMD EPYC).", "Of these, the runs added for the analysis of the shells (methods run: r²SCAN+U) used 44 vCPU-minutes.", "Of these, the runs added for the analysis of the band edges (methods run: r²SCAN+U) used 77 vCPU-minutes.", "A calculation may also rest on runs that weren't added for it."]}}